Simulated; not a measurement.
{"material": "amorphous Ga₂Mg₂O₅ on 4H-SiC", "family": "amorphous insulators on GaN and silicon carbide", "design": {"channel": "4H-SiC", "host": "Ga", "guest": "Mg", "share": 0.5, "nitrogen": 0}, "what": "one cell of amorphous Ga₂Mg₂O₅", "formula": "Ga28Mg28O70", "method": "Quenched from the melt with the learned potential PET-MAD, which also gave the vibrations, and relaxed with its cell in r²SCAN (our DFT code). The gap with vibrations is from one snapshot, so its difference from the gap at rest is noisy. A gap is at Γ. It passes over one filled level for every 20 anions, and up to as many empty ones that are spread over fewer than ten atoms. The optical permittivity is from r²SCAN in VASP.", "check_against_measurements": {"summary": "Barriers for holes were compared with 18 photoemission values from three groups, mostly of simple oxides on GaN. A change of insulator within one group's values was 0.63 eV off, against 1.03 eV for predicting no change, but among the metal oxides alone it was hardly better than predicting no change. Barriers for electrons failed the same check (1.6 eV off, no better than no change), and oxynitrides, the interface's own dipole and the other properties are unchecked.", "properties": {"barrier for holes": {"bar": "missed, with an error in a change of 0.63 eV, where 0.5 was allowed and predicting no change gives 1.03", "least_change_taken_as_resolved": "0.65 eV"}}, "failed": {"barrier for electrons": "an error in a change of 1.63 eV, against a bar of 0.50 and 1.60 for predicting no change"}}, "known_limit": "Against 12 measured cases on GaN and SiC, ten of this method's conduction edges were within about 0.8 eV, as often high as low. MgO's was about 3 eV too low, and that of an oxide of Al and Ti 1.5 eV too high. So a change in the barrier for electrons between insulators was no better than predicting none.", "caveats": ["By our own rule, a cell is partly crystallised if its cations' strongest Bragg peak is over half a perfect crystal's. Glassy ones have 0.15 to 0.4 of it, and some lie between.", "The hybrid's gaps of these glasses can miss those of real films by about 2 eV either way. Silica's is 9.9 eV against a measured 8.9 (Afanas'ev and Stesmans, 2000), and MgO's barriers on GaN are 2.3 eV for holes and 0.1 for electrons, against a measured 1.2 and 2.8 (Supardan and colleagues, 2019)."], "quench_ps": 14.7, "partly_crystallised": false, "density_g_cm3": 4.172, "optical_permittivity_zz": 3.13, "gap_ev": {"r2scan": 2.998, "hse06": 4.085, "dielectric_dependent_pbe0": 5.501, "dielectric_dependent_pbe0_with_vibrations": 5.246}, "cations": {"Ga": {"anions_around": 4.357, "median_bond_angstrom": 1.88}, "Mg": {"anions_around": 5.143, "median_bond_angstrom": 2.07}}, "largest_force_left_ev_angstrom": 0.026, "structure_from_learned_potential": {"lattice_angstrom": [[11.462, 0.0, 0.0], [0.0, 11.462, 0.0], [0.0, 0.0, 11.462]], "sites_fractional": [["Ga", 0.8059, 0.144, 0.2068], ["O", 0.8947, 0.3041, 0.2182], ["O", 0.8203, 0.3521, 0.8118], ["O", 0.5004, 0.9655, 0.9137], ["O", 0.2703, 0.558, 0.6548], ["Ga", 0.7566, 0.396, 0.2255], ["Mg", 0.403, 0.5625, 0.7889], ["Mg", 0.9975, 0.6611, 0.6936], ["O", 0.9196, 0.7734, 0.2752], ["Ga", 0.2344, 0.8658, 0.4047], ["Mg", 0.1688, 0.4457, 0.7763], ["O", 0.9342, 0.0705, 0.2775], ["O", 0.4747, 0.3836, 0.2638], ["Ga", 0.9332, 0.6216, 0.2092], ["O", 0.0269, 0.64, 0.0796], ["Ga", 0.4357, 0.112, 0.9449], ["Ga", 0.2243, 0.7232, 0.8509], ["O", 0.7362, 0.9403, 0.9374], ["Ga", 0.8724, 0.0149, 0.9791], ["Ga", 0.5458, 0.7342, 0.6565], ["Ga", 0.426, 0.0433, 0.5038], ["Ga", 0.5352, 0.7703, 0.1434], ["O", 0.6332, 0.7378, 0.0168], ["Mg", 0.045, 0.2039, 0.2826], ["Mg", 0.6625, 0.1889, 0.4333], ["O", 0.6106, 0.8002, 0.7837], ["O", 0.4315, 0.1959, 0.8084], ["Ga", 0.051, 0.1627, 0.8003], ["Mg", 0.2741, 0.2277, 0.7492], ["O", 0.8996, 0.7762, 0.7787], ["Ga", 0.333, 0.4274, 0.5862], ["O", 0.5979, 0.3569, 0.8114], ["Mg", 0.4902, 0.7905, 0.9117], ["O", 0.9391, 0.197, 0.687], ["O", 0.7547, 0.4808, 0.6212], ["O", 0.2126, 0.5699, 0.9148], ["O", 0.5201, 0.9399, 0.427], ["Mg", 0.1753, 0.4742, 0.292], ["Ga", 0.8457, 0.3404, 0.6476], ["O", 0.7363, 0.472, 0.3763], ["Mg", 0.6338, 0.5544, 0.0323], ["O", 0.0546, 0.1438, 0.4709], ["O", 0.5756, 0.1573, 0.0252], ["Mg", 0.7906, 0.8398, 0.1768], ["Ga", 0.8019, 0.1153, 0.6951], ["O", 0.9288, 0.8999, 0.0778], ["O", 0.7532, 0.5736, 0.8802], ["O", 0.3216, 0.4502, 0.4174], ["O", 0.0137, 0.5213, 0.781], ["O", 0.9752, 0.0343, 0.8594], ["O", 0.3425, 0.3984, 0.7719], ["O", 0.3963, 0.3184, 0.0299], ["Ga", 0.6162, 0.9977, 0.0413], ["Mg", 0.226, 0.2497, 0.0361], ["O", 0.9913, 0.945, 0.5998], ["O", 0.728, 0.231, 0.59], ["O", 0.1439, 0.2792, 0.8624], ["O", 0.7305, 0.0044, 0.1682], ["Mg", 0.7504, 0.7616, 0.88], ["O", 0.649, 0.7868, 0.2725], ["Mg", 0.0371, 0.8942, 0.7712], ["O", 0.1713, 0.0878, 0.7153], ["Mg", 0.6161, 0.9624, 0.2906], ["Ga", 0.1226, 0.0377, 0.5717], ["Mg", 0.3542, 0.4937, 0.0651], ["O", 0.3743, 0.728, 0.8043], ["Mg", 0.8812, 0.5212, 0.4693], ["Mg", 0.6277, 0.9747, 0.7927], ["O", 0.2948, 0.588, 0.2194], ["Ga", 0.2665, 0.7085, 0.6043], ["O", 0.1456, 0.7523, 0.7075], ["O", 0.9599, 0.3906, 0.5447], ["O", 0.9254, 0.6864, 0.5349], ["O", 0.127, 0.3287, 0.3538], ["O", 0.4116, 0.7673, 0.5699], ["O", 0.5312, 0.6022, 0.4123], ["O", 0.4777, 0.521, 0.9401], ["Mg", 0.923, 0.024, 0.445], ["O", 0.5357, 0.052, 0.6253], ["Ga", 0.4539, 0.3593, 0.8848], ["Ga", 0.4266, 0.3201, 0.4015], ["Ga", 0.0876, 0.3026, 0.5036], ["Mg", 0.2723, 0.9265, 0.0276], ["O", 0.6912, 0.1371, 0.807], ["O", 0.1551, 0.8513, 0.9143], ["O", 0.7386, 0.0297, 0.4249], ["Ga", 0.8905, 0.4811, 0.8709], ["Mg", 0.0206, 0.9274, 0.2255], ["O", 0.966, 0.4239, 0.0026], ["Ga", 0.4315, 0.5392, 0.3026], ["O", 0.4857, 0.3636, 0.553], ["O", 0.6766, 0.3845, 0.0782], ["Ga", 0.1033, 0.5121, 0.022], ["O", 0.7579, 0.9663, 0.6606], ["O", 0.3558, 0.8102, 0.3178], ["O", 0.0761, 0.898, 0.3845], ["Ga", 0.0224, 0.7338, 0.4126], ["Mg", 0.5725, 0.2179, 0.7], ["O", 0.4727, 0.1694, 0.4123], ["Ga", 0.6705, 0.4929, 0.7622], ["O", 0.2946, 0.0905, 0.0096], ["O", 0.1672, 0.8514, 0.1554], ["Mg", 0.7072, 0.2607, 0.9297], ["O", 0.8408, 0.1702, 0.0331], ["O", 0.1935, 0.4193, 0.111], ["Mg", 0.6665, 0.6158, 0.2955], ["O", 0.2711, 0.9923, 0.5027], ["Mg", 0.5014, 0.7714, 0.4187], ["Mg", 0.6099, 0.4918, 0.5203], ["Mg", 0.0534, 0.7977, 0.0341], ["O", 0.1834, 0.7216, 0.4653], ["Ga", 0.2866, 0.7461, 0.1875], ["O", 0.5161, 0.9339, 0.152], ["O", 0.0195, 0.5739, 0.3384], ["Ga", 0.9629, 0.2788, 0.0704], ["Ga", 0.6472, 0.9526, 0.5376], ["O", 0.66, 0.7872, 0.5471], ["O", 0.6839, 0.236, 0.2689], ["O", 0.0852, 0.1921, 0.1142], ["Mg", 0.8348, 0.8165, 0.6219], ["O", 0.2086, 0.3205, 0.6109], ["O", 0.7886, 0.567, 0.1752], ["O", 0.5479, 0.573, 0.6832], ["O", 0.377, 0.7752, 0.0562], ["O", 0.527, 0.6041, 0.1781], ["Mg", 0.5442, 0.2867, 0.1381]]}, "structure_after_r2scan": {"lattice_angstrom": [[11.138, -0.03, -0.058], [-0.03, 11.579, 0.044], [-0.058, 0.044, 11.583]], "sites_fractional": [["Ga", 0.8051, 0.1422, 0.2033], ["O", 0.8975, 0.3056, 0.217], ["O", 0.8311, 0.3428, 0.8159], ["O", 0.4924, 0.9635, 0.9142], ["O", 0.266, 0.5579, 0.6542], ["Ga", 0.7573, 0.395, 0.2269], ["Mg", 0.3977, 0.5632, 0.7975], ["Mg", 0.9925, 0.6612, 0.6911], ["O", 0.9143, 0.7691, 0.2679], ["Ga", 0.2308, 0.8653, 0.4052], ["Mg", 0.1656, 0.4467, 0.7747], ["O", 0.937, 0.0712, 0.2732], ["O", 0.4612, 0.3868, 0.2586], ["Ga", 0.9349, 0.6203, 0.2065], ["O", 0.0367, 0.6415, 0.0833], ["Ga", 0.4351, 0.1136, 0.9415], ["Ga", 0.223, 0.7257, 0.8467], ["O", 0.7337, 0.942, 0.9377], ["Ga", 0.8734, 0.0168, 0.9785], ["Ga", 0.5402, 0.7366, 0.6627], ["Ga", 0.4213, 0.0487, 0.499], ["Ga", 0.5319, 0.766, 0.1467], ["O", 0.6468, 0.7413, 0.0288], ["Mg", 0.0498, 0.2038, 0.2801], ["Mg", 0.6624, 0.1899, 0.4336], ["O", 0.6113, 0.8003, 0.7884], ["O", 0.4335, 0.1985, 0.8085], ["Ga", 0.0526, 0.1621, 0.8013], ["Mg", 0.2755, 0.2304, 0.7461], ["O", 0.8995, 0.7767, 0.7776], ["Ga", 0.3364, 0.4304, 0.5902], ["O", 0.602, 0.3582, 0.8113], ["Mg", 0.4921, 0.7899, 0.9159], ["O", 0.9436, 0.1956, 0.6837], ["O", 0.7559, 0.4793, 0.6262], ["O", 0.2057, 0.573, 0.9023], ["O", 0.5164, 0.9441, 0.4256], ["Mg", 0.1722, 0.4756, 0.2966], ["Ga", 0.8499, 0.3402, 0.651], ["O", 0.7349, 0.4688, 0.3754], ["Mg", 0.644, 0.5527, 0.036], ["O", 0.0546, 0.1427, 0.4696], ["O", 0.5782, 0.1535, 0.0254], ["Mg", 0.7811, 0.8311, 0.1614], ["Ga", 0.802, 0.1159, 0.6929], ["O", 0.9274, 0.8973, 0.073], ["O", 0.7552, 0.5717, 0.8816], ["O", 0.32, 0.4579, 0.4224], ["O", 0.0065, 0.5167, 0.7668], ["O", 0.9756, 0.034, 0.8583], ["O", 0.3437, 0.4005, 0.772], ["O", 0.4034, 0.3134, 0.0292], ["Ga", 0.6132, 0.9955, 0.0423], ["Mg", 0.2298, 0.2513, 0.0335], ["O", 0.9901, 0.9443, 0.5993], ["O", 0.7276, 0.2327, 0.5901], ["O", 0.1454, 0.2797, 0.8608], ["O", 0.7304, 0.0005, 0.1685], ["Mg", 0.7552, 0.763, 0.8811], ["O", 0.6436, 0.7846, 0.276], ["Mg", 0.0381, 0.8954, 0.7702], ["O", 0.1749, 0.0884, 0.7161], ["Mg", 0.6146, 0.9599, 0.29], ["Ga", 0.1216, 0.0402, 0.5749], ["Mg", 0.3802, 0.4812, 0.0881], ["O", 0.3784, 0.7277, 0.8054], ["Mg", 0.8836, 0.5187, 0.4686], ["Mg", 0.6263, 0.9752, 0.7947], ["O", 0.2876, 0.5928, 0.2291], ["Ga", 0.2607, 0.7058, 0.6009], ["O", 0.1433, 0.7544, 0.7048], ["O", 0.9607, 0.3868, 0.5406], ["O", 0.9187, 0.6869, 0.5326], ["O", 0.1367, 0.3248, 0.3535], ["O", 0.4074, 0.7688, 0.5701], ["O", 0.5336, 0.6045, 0.4155], ["O", 0.4815, 0.5192, 0.9446], ["Mg", 0.9255, 0.0211, 0.4383], ["O", 0.5313, 0.0583, 0.621], ["Ga", 0.4565, 0.3611, 0.8864], ["Ga", 0.4163, 0.3237, 0.3991], ["Ga", 0.0897, 0.2989, 0.5007], ["Mg", 0.2826, 0.9274, 0.0291], ["O", 0.6907, 0.1368, 0.8054], ["O", 0.1591, 0.8521, 0.9133], ["O", 0.7396, 0.0314, 0.4268], ["Ga", 0.8934, 0.4768, 0.87], ["Mg", 0.0155, 0.9255, 0.2222], ["O", 0.9727, 0.4284, 0.003], ["Ga", 0.4263, 0.5436, 0.3113], ["O", 0.487, 0.3636, 0.55], ["O", 0.6764, 0.3819, 0.0812], ["Ga", 0.1156, 0.5161, 0.0242], ["O", 0.7551, 0.968, 0.6637], ["O", 0.3547, 0.8108, 0.3193], ["O", 0.0673, 0.8958, 0.3815], ["Ga", 0.0144, 0.7337, 0.4096], ["Mg", 0.5729, 0.2212, 0.6981], ["O", 0.4638, 0.1748, 0.4081], ["Ga", 0.6677, 0.4969, 0.7629], ["O", 0.2929, 0.0915, 0.0093], ["O", 0.1684, 0.8562, 0.1543], ["Mg", 0.7102, 0.2568, 0.927], ["O", 0.8429, 0.1699, 0.0338], ["O", 0.2061, 0.4216, 0.1109], ["Mg", 0.6667, 0.6144, 0.2963], ["O", 0.2661, 0.9913, 0.5005], ["Mg", 0.5051, 0.7739, 0.4234], ["Mg", 0.611, 0.4914, 0.522], ["Mg", 0.0568, 0.7987, 0.0331], ["O", 0.1782, 0.7214, 0.4627], ["Ga", 0.2832, 0.7466, 0.1903], ["O", 0.5102, 0.9303, 0.1503], ["O", 0.0151, 0.5713, 0.3394], ["Ga", 0.9646, 0.2839, 0.0701], ["Ga", 0.6442, 0.9573, 0.5392], ["O", 0.6546, 0.793, 0.5514], ["O", 0.6814, 0.2318, 0.2679], ["O", 0.0893, 0.1976, 0.1145], ["Mg", 0.834, 0.8218, 0.6215], ["O", 0.2143, 0.3171, 0.6067], ["O", 0.786, 0.5646, 0.1734], ["O", 0.5435, 0.5756, 0.6854], ["O", 0.3774, 0.7678, 0.0585], ["O", 0.5236, 0.5989, 0.1792], ["Mg", 0.5459, 0.2791, 0.1416]]}, "run_times": ["r²SCAN and HSE06 on the channel's crystal in our DFT code (8 atoms): 8 s on 16 vCPUs (Intel Xeon).", "melt, quench and vibrations of the glass with PET-MAD, 6 runs (126 atoms): 2,463 to 2,593 s each on 4 vCPUs (AMD EPYC).", "r²SCAN relaxation of the glass in our DFT code, 6 runs (126 atoms): 100 to 519 s each on 16 vCPUs (AMD EPYC).", "levels of the glass in our DFT code, once with HSE06 and twice with dielectric-dependent PBE0, 6 runs (126 atoms): 366 to 614 s each on 16 vCPUs (AMD EPYC, Intel Xeon).", "melt and quench of the insulator on the channel with PET-MAD, 10 runs (297 atoms): 862 to 1,915 s each on 16 vCPUs (AMD EPYC, Intel Xeon).", "r²SCAN relaxation of the stack in our DFT code, 10 runs (393 atoms): 190 to 373 s each on 16 vCPUs (AMD EPYC, Intel Xeon)."]}